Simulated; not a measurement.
{"material": "PbI₂ on ZrSe₃", "family": "stacked monolayers of unlike semiconductors", "design": {"first": "ZrSe3", "second": "PbI2"}, "what": "The band offsets of one monolayer on another. The barrier for an electron is the second sheet's conduction edge less the first's, and for a hole the first's valence edge less the second's. Where a sheet's two faces are of different elements, the one named last faces the other sheet. A polar sheet's free structure may be given either way up. No sheet's stability was tested. Structures are Cartesian, in Å.", "method": "The programs are VASP 6.6.1 (our patched build r9) and our DFT code, both without spin polarisation. Each free sheet is relaxed in r²SCAN+rVV10 in VASP, within its structure type, after a rough relaxation in PBEsol. Its band edges against the vacuum are from HSE06 in VASP, plus a shift by spin–orbit coupling. Its r²SCAN edges, which are given for comparison, are also VASP's, without the coupling. For ZrSe₃, the spin–orbit shift is from r²SCAN in VASP. For PbI₂, the spin–orbit shift is the difference between HSE06's bands with and without the coupling, in our DFT code. That sheet's bands are then interpolated onto a finer k-mesh, with the help of r²SCAN's bands with the coupling, also from our DFT code. A slightly strained common cell gives the spacing, the binding and the dipole that joining makes, which is added to the offsets. The stack is relaxed in r²SCAN+rVV10 in VASP, with no dipole correction, and then in our DFT code, with a dipole correction, to forces of 0.03 eV/Å. Its binding and dipole are from single points in r²SCAN+rVV10 in our DFT code, with a dipole correction and without spin–orbit coupling. The common cell stands for a twisted or incommensurate stack, on which the spacing and binding depend. The sheets' mixing of states and screening of each other are left out, as are excitons, and an alloy is one ordered cell. The check against measurements used only VASP, with spin–orbit shifts from r²SCAN, so the steps in our DFT code are untested against measurement.", "check_against_measurements": {"summary": "No barrier for electrons was scored against a measurement in this family. Five between dichalcogenides of Mo, W or Pt were missed by 0.07 eV on average (Baranowski 2017, Li 2021, Catanzaro 2023, Zhao 2024, Zhang 2025). The one that was found for another sheet, from MoS₂ into BN, is converted from two measurements for holes that disagree (Xing 2020, Huberich 2026), and the calculation is 1.3 eV under their mean. The barrier for holes failed its check, mostly through doubtful measurements that it missed by up to 2.8 eV, as from WSe₂ into SnS₂ (Zribi 2019). It was 0.4 to 0.5 eV too small into BN from three dichalcogenides (Ulstrup 2019, Sushko 2020, Magorrian 2022), and 0.4 too large from MoSe₂ into PbI₂ (Xiao 2020). From WS₂ into GaS it is 0.97 eV, against 0.58 for stoichiometric GaS and 0.92 for a sulphur-poor film (Lu 2021). The least change below is a guess from those misses. No binding energy was checked.", "properties": {"barrier for electrons": {"bar": "unchecked", "least_change_taken_as_resolved": "0.6 eV"}}, "failed": {"barrier for holes": "an error in a change of 1.12 eV, against a bar of 0.35 and 1.07 for predicting no change, mostly through three doubtful measurements among nine"}}, "caution": "Some of these results are doubtful; see the notes after them.", "first": {"name": "ZrSe3", "formula": "ZrSe3", "structure_type": "chains of trigonal prisms, like ZrSe₃", "edges_against_the_facing_vacuum_eV": {"r2SCAN": {"valence": -5.631, "conduction": -4.781}, "HSE06": {"valence": -5.872, "conduction": -4.564}, "HSE06_with_spin_orbit_shift": {"valence": -5.779, "conduction": -4.558}}, "edges_in_this_cell's_zone": ["Γ", "0.58 Å⁻¹ from Γ"], "gap_eV": 1.222, "least_direct_gap_eV": 1.316, "vacuum_rise_from_far_to_facing_side_eV": 0.0, "before_relaxing": {"symbols": ["Zr", "Se", "Se", "Se", "Zr", "Se", "Se", "Se"], "cell": [[3.77, 0.0, 0.0], [0.0, 5.41, 0.0], [0.0, 0.0, 20.20238]], "positions": [[2.8275, 0.740069, 8.630233], [0.9425, 1.890623, 7.0], [2.8275, 3.430398, 9.604625], [0.9425, 4.950692, 7.056215], [0.9425, 3.436459, 11.572147], [0.9425, 0.74613, 10.597755], [2.8275, 2.285904, 13.20238], [2.8275, 4.635835, 13.146165]]}, "relaxed": {"symbols": ["Zr", "Se", "Se", "Se", "Zr", "Se", "Se", "Se"], "cell": [[3.763781, 0.0, 0.0], [0.0, 5.453173, 0.0], [0.0, 0.0, 20.240007]], "positions": [[2.822836, 0.739144, 8.64573], [0.940945, 1.901928, 7.0], [2.822836, 3.465939, 9.609542], [0.940945, 5.005818, 7.026639], [0.940945, 3.470714, 11.594277], [0.940945, 0.743919, 10.630465], [2.822836, 2.307929, 13.240007], [2.822836, 4.657212, 13.213368]]}}, "second": {"name": "PbI2", "formula": "PbI2", "structure_type": "octahedra, like CdI₂", "edges_against_the_facing_vacuum_eV": {"r2SCAN": {"valence": -6.648, "conduction": -3.652}, "HSE06": {"valence": -6.923, "conduction": -3.611}, "HSE06_with_spin_orbit_shift": {"valence": -6.747, "conduction": -4.297}}, "edges_in_this_cell's_zone": ["0.29 Å⁻¹ from Γ", "Γ"], "gap_eV": 2.45, "least_direct_gap_eV": 2.702, "vacuum_rise_from_far_to_facing_side_eV": 0.0, "before_relaxing": {"symbols": ["I", "Pb", "I"], "cell": [[4.4902, 0.0, 0.0], [-2.2451, 3.888627, 0.0], [0.0, 0.0, 17.543427]], "positions": [[0.0, 2.592418, 7.0], [0.0, 0.0, 8.771713], [2.2451, 1.296209, 10.543427]]}, "relaxed": {"symbols": ["I", "Pb", "I"], "cell": [[4.564774, 0.0, 0.0], [-2.282387, 3.95321, 0.0], [0.0, 0.0, 17.767776]], "positions": [[-0.0, 2.635473, 7.0], [-0.0, 0.0, 8.883888], [2.282387, 1.317737, 10.767776]]}}, "alignment": "type I, with both carriers lowest in ZrSe₃", "barriers_from_first_into_second_eV": {"electron": 0.245, "hole": 0.984}, "stack": {"principal_strains": [[0.0072, -0.0183], [0.0193, -0.007]], "spacing_A": 3.598, "rigid_binding_meV_per_A2": 11.71, "rise_of_second_sheet_by_the_dipole_eV": -0.016, "before_relaxing": {"symbols": ["Zr", "Se", "Se", "Se", "Zr", "Se", "Se", "Se", "Zr", "Se", "Se", "Se", "Zr", "Se", "Se", "Se", "Zr", "Se", "Se", "Se", "Zr", "Se", "Se", "Se", "Zr", "Se", "Se", "Se", "Zr", "Se", "Se", "Se", "Zr", "Se", "Se", "Se", "Zr", "Se", "Se", "Se", "Zr", "Se", "Se", "Se", "Zr", "Se", "Se", "Se", "Zr", "Se", "Se", "Se", "Zr", "Se", "Se", "Se", "Zr", "Se", "Se", "Se", "Zr", "Se", "Se", "Se", "Zr", "Se", "Se", "Se", "Zr", "Se", "Se", "Se", "I", "Pb", "I", "I", "Pb", "I", "I", "Pb", "I", "I", "Pb", "I", "I", "Pb", "I", "I", "Pb", "I", "I", "Pb", "I", "I", "Pb", "I", "I", "Pb", "I", "I", "Pb", "I"], "cell": [[12.310395, 0.0, 0.0], [5.301687, 14.836997, 0.0], [0.0, 0.0, 27.481783]], "positions": [[12.110484, 11.281671, 8.64573], [14.271002, 11.051381, 7.0], [13.278692, 8.808649, 9.609542], [3.290369, 8.236359, 7.026639], [14.943098, 9.628596, 11.594277], [13.77489, 12.101618, 10.630465], [12.78258, 9.858887, 13.240007], [13.789054, 7.728243, 13.213368], [8.785765, 9.633115, 8.64573], [10.946282, 9.402825, 7.0], [9.953972, 7.160094, 9.609542], [12.276044, 6.587803, 7.026639], [11.618378, 7.980041, 11.594277], [10.450171, 10.453063, 10.630465], [9.45786, 8.210332, 13.240007], [10.464335, 6.079688, 13.213368], [11.122001, 4.68745, 8.64573], [13.282519, 4.45716, 7.0], [12.290208, 2.214428, 9.609542], [2.301885, 1.642138, 7.026639], [1.644219, 3.034375, 11.594277], [12.786407, 5.507397, 10.630465], [11.794096, 3.264666, 13.240007], [0.490176, 1.134022, 13.213368], [5.461045, 7.98456, 8.64573], [7.621563, 7.75427, 7.0], [6.629253, 5.511538, 9.609542], [8.951324, 4.939248, 7.026639], [8.293659, 6.331486, 11.594277], [7.125451, 8.804507, 10.630465], [6.133141, 6.561776, 13.240007], [7.139615, 4.431133, 13.213368], [7.797281, 3.038895, 8.64573], [9.957799, 2.808605, 7.0], [8.965489, 0.565873, 9.609542], [16.589247, 14.83058, 7.026639], [10.629895, 1.38582, 11.594277], [9.461687, 3.858842, 10.630465], [8.469377, 1.616111, 13.240007], [14.777538, 14.322464, 13.213368], [14.446721, 6.336005, 8.64573], [4.296843, 6.105715, 7.0], [3.304533, 3.862983, 9.609542], [5.626605, 3.290693, 7.026639], [4.968939, 4.68293, 11.594277], [3.800732, 7.155952, 10.630465], [2.808421, 4.913221, 13.240007], [3.814895, 2.782578, 13.213368], [4.472562, 1.390339, 8.64573], [6.633079, 1.160049, 7.0], [10.942456, 13.754314, 9.609542], [13.264527, 13.182024, 7.026639], [12.606862, 14.574262, 11.594277], [6.136968, 2.210287, 10.630465], [10.446344, 14.804553, 13.240007], [11.452818, 12.673909, 13.213368], [6.449529, 14.578781, 8.64573], [8.610046, 14.348491, 7.0], [7.617736, 12.105759, 9.609542], [9.939808, 11.533469, 7.026639], [9.282142, 12.925706, 11.594277], [2.812248, 0.561731, 10.630465], [7.121624, 13.155997, 13.240007], [8.128099, 11.025354, 13.213368], [15.435204, 12.930226, 8.64573], [5.285327, 12.699936, 7.0], [4.293016, 10.457204, 9.609542], [6.615088, 9.884914, 7.026639], [5.957422, 11.277151, 11.594277], [17.09961, 13.750173, 10.630465], [16.107299, 11.507442, 13.240007], [4.803379, 9.376799, 13.213368], [13.516051, 9.566765, 20.481783], [14.399665, 12.039598, 18.597895], [11.760863, 11.545031, 16.714007], [9.122062, 11.050465, 20.481783], [10.005676, 13.523297, 18.597895], [7.366874, 13.02873, 16.714007], [9.993635, 6.599366, 20.481783], [10.877249, 9.072198, 18.597895], [8.238447, 8.577631, 16.714007], [10.865208, 2.148267, 20.481783], [11.748822, 4.621099, 18.597895], [9.11002, 4.126532, 16.714007], [5.599645, 8.083065, 20.481783], [6.48326, 10.555898, 18.597895], [3.844458, 10.061331, 16.714007], [6.471218, 3.631966, 20.481783], [7.354833, 6.104799, 18.597895], [4.716031, 5.610232, 16.714007], [12.644478, 14.017864, 20.481783], [8.226406, 1.6537, 18.597895], [5.587604, 1.159133, 16.714007], [2.077229, 5.115666, 20.481783], [2.960843, 7.588498, 18.597895], [12.632436, 7.093932, 16.714007], [2.948802, 0.664567, 20.481783], [3.832416, 3.137399, 18.597895], [1.193614, 2.642833, 16.714007], [4.728072, 12.534164, 20.481783], [0.31, 0.17, 18.597895], [15.28328, 14.51243, 16.714007]]}, "relaxed": {"symbols": ["Zr", "Se", "Se", "Se", "Zr", "Se", "Se", "Se", "Zr", "Se", "Se", "Se", "Zr", "Se", "Se", "Se", "Zr", "Se", "Se", "Se", "Zr", "Se", "Se", "Se", "Zr", "Se", "Se", "Se", "Zr", "Se", "Se", "Se", "Zr", "Se", "Se", "Se", "Zr", "Se", "Se", "Se", "Zr", "Se", "Se", "Se", "Zr", "Se", "Se", "Se", "Zr", "Se", "Se", "Se", "Zr", "Se", "Se", "Se", "Zr", "Se", "Se", "Se", "Zr", "Se", "Se", "Se", "Zr", "Se", "Se", "Se", "Zr", "Se", "Se", "Se", "I", "Pb", "I", "I", "Pb", "I", "I", "Pb", "I", "I", "Pb", "I", "I", "Pb", "I", "I", "Pb", "I", "I", "Pb", "I", "I", "Pb", "I", "I", "Pb", "I", "I", "Pb", "I"], "cell": [[12.310395, 0.0, 0.0], [5.301687, 14.836997, 0.0], [0.0, 0.0, 27.646246]], "positions": [[12.130356, 11.276387, 8.665685], [14.320661, 11.056195, 7.01909], [13.300687, 8.808685, 9.62834], [3.286961, 8.201529, 7.045134], [14.965128, 9.642218, 11.620638], [13.78957, 12.103465, 10.660305], [12.781923, 9.84177, 13.302228], [13.858845, 7.754337, 13.239558], [8.80842, 9.622964, 8.672256], [10.99744, 9.39791, 7.025634], [9.977501, 7.151668, 9.636458], [12.277245, 6.554456, 7.046473], [11.648143, 7.980997, 11.627434], [10.47232, 10.451942, 10.665364], [9.447202, 8.248259, 13.215792], [10.490981, 6.145252, 13.326248], [11.141851, 4.683573, 8.691274], [13.333615, 4.456558, 7.049415], [12.311359, 2.21268, 9.639974], [2.300469, 1.61966, 7.029172], [1.655764, 3.031014, 11.647575], [12.802929, 5.506173, 10.689551], [11.764192, 3.277374, 13.262044], [0.494558, 1.169872, 13.307861], [5.481587, 7.977728, 8.682135], [7.66996, 7.747968, 7.033544], [6.643755, 5.509019, 9.645963], [8.952014, 4.913323, 7.04453], [8.316822, 6.330915, 11.63513], [7.14864, 8.804218, 10.672358], [6.14448, 6.55442, 13.300756], [7.173405, 4.441592, 13.268736], [7.813202, 3.042569, 8.686406], [10.006963, 2.814444, 7.046019], [8.982741, 0.572511, 9.620679], [16.58831, 14.805598, 7.024277], [10.636622, 1.390925, 11.626555], [9.475837, 3.861317, 10.686899], [8.461873, 1.573016, 13.322462], [14.809971, 14.309592, 13.18788], [14.466824, 6.330548, 8.692709], [4.343855, 6.103761, 7.041362], [3.320133, 3.861152, 9.651055], [5.623893, 3.271731, 7.039833], [4.980374, 4.687894, 11.648128], [3.822922, 7.158786, 10.682992], [2.78626, 4.90223, 13.302883], [3.848277, 2.806012, 13.301156], [4.488667, 1.395709, 8.680031], [6.680389, 1.17351, 7.03811], [10.959395, 13.754161, 9.6084], [13.261618, 13.15373, 7.02383], [12.61117, 14.585165, 11.605053], [6.148574, 2.217329, 10.681807], [10.411902, 14.779308, 13.250763], [11.501356, 12.697473, 13.222819], [6.467234, 14.581112, 8.672871], [8.660439, 14.359056, 7.034871], [7.636396, 12.094896, 9.60832], [9.938442, 11.495404, 7.023159], [9.299497, 12.91833, 11.598752], [2.826435, 0.566669, 10.671149], [7.090816, 13.189105, 13.173208], [8.1512, 11.096213, 13.317127], [15.452713, 12.929799, 8.666305], [5.336231, 12.707851, 7.026461], [4.311361, 10.456276, 9.617884], [6.613961, 9.846731, 7.032658], [5.979928, 11.2748, 11.608785], [17.113193, 13.7531, 10.661011], [16.118311, 11.498336, 13.282734], [4.85348, 9.393171, 13.234108], [13.409858, 9.522173, 20.574652], [14.354052, 12.044346, 18.779386], [11.744386, 11.578259, 16.895253], [9.055701, 11.025478, 20.594839], [9.98708, 13.540694, 18.775549], [7.36776, 13.053474, 16.930379], [9.897112, 6.573694, 20.538222], [10.804915, 9.066128, 18.688462], [8.155275, 8.616851, 16.824738], [10.814075, 2.169335, 20.611978], [11.700276, 4.616071, 18.687256], [9.112686, 4.11835, 16.79179], [5.51796, 8.019047, 20.552437], [6.426732, 10.549847, 18.755491], [3.783781, 10.075738, 16.907314], [6.43806, 3.644831, 20.582144], [7.302288, 6.089427, 18.64686], [4.657348, 5.596941, 16.820757], [12.60033, 14.046326, 20.630028], [8.212029, 1.671388, 18.727671], [5.604712, 1.183172, 16.879358], [1.990706, 5.090077, 20.58447], [2.885068, 7.56144, 18.705317], [12.573188, 7.101562, 16.817838], [2.917046, 0.670938, 20.643999], [3.807592, 3.139695, 18.741441], [1.217173, 2.646181, 16.873132], [4.665563, 12.525158, 20.632451], [0.295992, 0.185448, 18.789374], [15.319638, 14.519605, 16.914454]]}}, "notes_on_the_results": {"warnings": ["One barrier is too near zero for this method to settle the type of alignment."]}, "run_times": ["HSE06 bands of a free sheet in our DFT code, on 12×12 k-points (3 atoms): 80 s on 16 vCPUs (Intel Xeon).", "HSE06 bands of a free sheet with spin–orbit coupling in our DFT code, on 12×12 k-points (3 atoms): 552 s on 16 vCPUs (Intel Xeon).", "r²SCAN bands of a free sheet with spin–orbit coupling in our DFT code, on 24×24 k-points (3 atoms): 36 s on 16 vCPUs (Intel Xeon).", "relaxation in r²SCAN+rVV10, in our DFT code (102 atoms): 184 s on 16 vCPUs (Intel Xeon).", "single point in r²SCAN+rVV10, in our DFT code, 3 runs (30 to 102 atoms): 23 to 170 s each on 16 vCPUs (AMD EPYC, Intel Xeon)."]}